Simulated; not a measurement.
{"formula": "Rb2K3InPb8", "space_group": "R-3m", "property": "refractive index and optical absorption", "method": {"name": "r²SCAN by independent particles, moved to HSE06's gap, without excitons, local fields, phonons or spin–orbit coupling", "program": "dft", "known_error": "In our tests on 54 crystals with direct gaps over 1.2 eV, it missed the refractive index measured below the gap by 3% on average, while Abbe numbers were about a quarter too high, and absorption near the edge was often only half the measured."}, "notes": ["If p, d or f levels of Pb form a band edge, spin–orbit coupling mixes them, which can shrink the spread between polarisations.", "Coordinates of k are in the reciprocal axes of the conventional cell.", "The remaining notes are on the crystal's structure and ground state.", "The ground state's two gaps alone don't show whether spin–orbit coupling has inverted the bands.", "Without spin–orbit coupling, the gap in r²SCAN of a compound of Pb, Bi or Po can be far wider than the real one, as it is in PbTe and Bi₂Te₃."], "caution": "Some of these results are doubtful; see the notes after them.", "structure": {"cell": {"a": 7.018, "c": 38.534}, "sites": [["Rb", "6c", 0, 0, 0.2799], ["K", "3a", 0, 0, 0], ["K", "6c", 0, 0, 0.181], ["In", "3b", 0, 0, 0.5], ["Pb", "6c", 0, 0, 0.3746], ["Pb", "18h", 0.1589, 0.8411, 0.5639]], "relaxed_in": "r²SCAN", "starting_structure": "a calculated one, made by putting other elements into a structure from the Materials Project or the Crystallography Open Database and relaxing it with the learned potential PET-OMat"}, "values": {"refractive_index_at_long_wavelengths": 5.94, "electronic_permittivity": 35.2, "refractive_index_at_589_nm": 2.41, "refractive_index_at_589_nm_by_polarisation": {"across c": 1.91, "along c": 3.3}, "birefringence_at_long_wavelengths": 2.042, "birefringence_at_589_nm": 1.397, "abbe_number": null, "onset_of_direct_absorption_at_1_per_μm_eV": 0.36, "onset_above_band_gap_eV": 0.14, "onset_of_direct_absorption_at_10_per_μm_eV": 0.56, "direct_absorption_at_589_nm_per_μm": 60, "efficiency_of_an_ideal_solar_cell_0.5_μm_thick_by_direct_absorption_percent": 2.1}, "ground_state": {"method": "r²SCAN", "program": "dft", "energy_above_hull_meV_per_atom": 5, "magnetic_order": "none"}, "notes_on_the_results": {"notes": ["Every transition is moved up by 0.08 eV, which makes the least direct gap 0.34 eV, as in HSE06. The band gap in HSE06 is 0.22 eV, and without phonons nothing is absorbed between the two.", "The transition across r²SCAN's least direct gap, at the zone-boundary point k = (0.5, 0, 0.5), is allowed: its Kane energy 2|p|²/m is 1.14 eV, as a mean over polarisations (1.7 across c and 0.00 along c).", "Some polarisation reaches 1 per μm at 0.35 eV, and at 0.61 eV all of them do, a spread of 0.26 eV. By axis, it is first reached at 0.35 eV across c and 0.61 eV along c.", "Up to 7 eV, the mean ε₂, smoothed by 0.1 eV, has peaks of 40 at 0.7 eV and 35 at 1.3 eV.", "Light of 589 nm lies above the direct gap, so the index there is the real part of a complex one, which we haven't tested and which can change fast with the wavelength. The mean index rises by 0.0468 from 656 to 486 nm, for an Abbe number of 30.2, which doesn't count, since the crystal absorbs at or near those wavelengths.", "Sunlight (AM1.5G) offers 69.0 mA/cm² above the band gap of 0.22 eV, of which a film 500 nm thick on a mirror, with no reflection at its front, absorbs 67.6 by direct transitions. With only the radiative loss of a perfect absorber with that gap, a film's efficiency would be 2.1%.", "Spin–orbit coupling, which is left out, widens the least direct gap by 0.11 eV, and may move the onsets by as much.", "Spin–orbit coupling may invert these bands, which would make this spectrum's edge false.", "The onsets share the error of HSE06's gap. In our tests on 27 semiconductors to which it gave under 1 eV, HSE06 missed the measured gap by 0.2 eV on average."]}, "run_times": {"this_property": ["HSE06 single point (14 atoms, 32 k-points): 13 s on 16 vCPUs (AMD EPYC).", "HSE06 single point with band energies (14 atoms, 32 k-points, bands at 5 k-points): 29 s on 16 vCPUs (AMD EPYC).", "r²SCAN single point with independent-particle optics (14 atoms, 64 k-points, 177 bands, k·p interpolation between the k-points): 38 s on 4 vCPUs (AMD EPYC).", "r²SCAN single point with independent-particle optics (14 atoms, 64 k-points, 1 k-point for the optics, 20 empty bands): 13 s on 4 vCPUs (AMD EPYC).", "Together these used 15 vCPU-minutes."]}}